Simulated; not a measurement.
{"formula": "Sr5Al", "space_group": "P4/mmm", "property": "plasma frequency and Fermi velocity", "method": {"name": "r²SCAN", "program": "The DFT code and BoltzTraP2 26.3.1", "known_error": "In our tests on 28 metals, its plasma frequencies missed the measured ones by 13% in the median and were mostly too high, most of all in the magnets Fe and FeSn, at 1.7 and 2.6 times the measured."}, "notes": ["BoltzTraP2 interpolated the bands from 731 irreducible k-points. The sums over the Fermi surface are at 300 K, without spin–orbit coupling. The plasma frequency is Drude's, unscreened. All electrons are taken to have one mean free path λ, which isn't calculated. Correlations that make electrons heavier are left out.", "These are the figures of the magnetic order that is given, and can change much with that order."], "caution": "Some of these results are doubtful; see the notes after them.", "values": {"plasma_frequency_eV": 1.94, "rms_fermi_velocity_1e5_m_per_s": 4.72, "resistivity_times_mean_free_path_1e-16_ohm_m2": 71.5, "lowest_plasma_frequency_eV": 0.07, "highest_plasma_frequency_eV": 2.38, "resistivity_times_mean_free_path_along_best_axis_1e-16_ohm_m2": 47.8, "resistivity_times_mean_free_path_along_worst_axis_1e-16_ohm_m2": null}, "structure": {"cell": {"a": 4.024, "c": 17.465}, "sites": [["Sr", "1a", 0, 0, 0], ["Sr", "2g", 0, 0, 0.3886], ["Sr", "2h", 0.5, 0.5, 0.1924], ["Al", "1d", 0.5, 0.5, 0.5]], "relaxed_in": "r²SCAN", "starting_structure": "a calculated one from the Alexandria database"}, "ground_state": {"method": "r²SCAN", "program": "dft", "energy_above_hull_meV_per_atom": 36, "magnetic_order": "antiferromagnetic"}, "notes_on_the_results": {"notes": ["The plasma frequency is 2.38 eV in the ab plane and 0.07 along c, with a root mean square of 1.94. On their own k-mesh, these sums have 0.31 states per eV and atom at the Fermi level.", "The resistivity times λ is 47.8 × 10⁻¹⁶ Ω m² in the ab plane and 12000 along c, with a harmonic mean of 71.5. A product of over 999 isn't given as a value, since it is only rough, and the k-mesh's noise can make it far too low.", "A plasma frequency under 0.2 eV may be mostly the k-mesh's noise.", "The remaining notes are on the crystal's structure and ground state.", "DFT often gives a metal weak moments that the real one lacks, so this one's may not be real."]}, "run_times": {"this_property": ["r²SCAN single point with band energies, 9 runs (12 atoms, 144 k-points, spin-polarised): from 41 s (bands at 25 k-points) to 2.0 min (bands at 731 k-points) on 16 vCPUs, summing to 10 min.", "BoltzTraP2, band interpolation and Boltzmann transport, 5 runs (12 atoms): from 5 s (22 bands, 25 irreducible k-points) to 10 s (24 bands, 731 irreducible k-points) on 4 vCPUs (AMD EPYC), summing to 31 s.", "Together these used 2.8 vCPU-hours."]}}